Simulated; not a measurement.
{"material": "amorphous H₃₇C₃₅B₂₈ at 2.288 g/cm³", "family": "covalent amorphous films", "design": {"base": "C", "second": "B", "second_percent": 28, "third": "H", "third_percent": 37, "fourth": null, "fourth_percent": 0, "packing": 100}, "nominal_atomic_percent": {"B": 28.0, "C": 35.0, "H": 37.0}, "method": "One cell of this glass, which learned potentials quenched from the melt and DFT then relaxed. One cell's values scatter about the glass's. Springs hindered gas molecules from forming while it was hot, and where there is Si they also hinder any O from bonding to C or H. The density is an input. So fast a quench leaves far more dangling bonds than a real film has, and the composition may really crystallise or unmix. VASP then calculated the cells in r²SCAN+rVV10 at one k-point, without spin. A cell counts as relaxed if no force is over 0.15 eV/Å. A learned potential proposes how the ions follow a strain or a field, and directions in which it slides are pinned. That can leave one cell's modulus a fifth too high. The moduli are Voigt's averages, an upper bound. Neighbours are counted within 0.4 Å of the sum of their covalent radii but not across four-membered rings, and their means are over the atoms other than hydrogen. The mean bond length averages each kind of bond's median, and leaves out bonds to hydrogen. The formation energy is from the elements' crystals and molecules, whose runs had their own cutoff and k-meshes, with no correction. The electrons' responses are plain r²SCAN's. The spectrum is of independent electrons on a finer mesh, with the empty bands raised by HSE06's shift. The index is at 633 nm, from ε∞ in a finite field, with that spectrum's dispersion. A defect's absorption can pull a cell's index below √ε∞.", "check_against_measurements": {"summary": "Against measurements on deposited films, at their measured densities, this method's mean error, and its root-mean-square error in a change, were: Young's modulus 15% high and 31% (9 cases, and 4 with no value); index 31% high and 76% (10 cases, and 7 with no value); dielectric constant κ 4% low and 23% (13 cases, and 1 with no value). Over amorphous materials of all sorts, they were 1% high and 2% for 50 bond lengths, and 1% high and 13% for 53 coordination numbers. The index did no better than predicting no change. No formation energy or thermal conductivity was compared.", "properties": {"Young's modulus": {"bar": "missed, with an error in a change of 31%, against a bar of 22% and 143% for predicting no change", "least_change_taken_as_resolved": "37%"}, "dielectric constant κ": {"bar": "missed, with an error in a change of 23%, against a bar of 15% and 40% for predicting no change", "least_change_taken_as_resolved": "27%"}, "mean bond length": {"bar": "missed, with an error in a change of 2.7% among films, against a bar of 2% and 22% for predicting no change", "least_change_taken_as_resolved": "4%"}, "mean coordination number": {"bar": "missed, with an error in a change of 13% (15% among films), against a bar of 10% and 69% for predicting no change", "least_change_taken_as_resolved": "17%"}}, "failed": {"refractive index": "an error in a change of 76%, against a bar of 3.5% and 18% for predicting no change"}}, "atoms_in_the_cell": {"B": 38, "C": 47, "H": 50}, "density_g_per_cm3": 2.288, "youngs_modulus_gpa": 303.853, "mean_coordination": 4.235, "mean_bond_length_angstrom": 1.598, "formation_energy_ev_per_atom": 0.255, "pressure_gpa": 21.507, "static_dielectric_constant": 7.887, "refractive_index": 2.637, "bulk_modulus_gpa": 210.759, "shear_modulus_gpa": 120.604, "electronic_dielectric_constant": 6.603, "hse06_gap_between_levels_at_gamma_ev": 1.603, "failures": [], "structure_from_the_learned_potential": {"cubic_cell_side_angstrom": 9.063, "positions_angstrom": {"B": [[8.346, 4.196, 1.103], [6.814, 3.863, 3.394], [0.755, 8.991, 2.117], [0.278, 8.775, 7.522], [5.365, 3.815, 2.487], [3.373, 5.585, 4.899], [0.368, 6.876, 3.654], [7.491, 5.512, 3.26], [0.843, 1.237, 0.892], [1.622, 5.905, 3.026], [6.687, 7.213, 6.516], [5.361, 1.725, 7.739], [7.429, 5.976, 0.388], [7.232, 0.268, 8.803], [7.483, 4.534, 8.574], [5.976, 2.61, 0.121], [2.935, 8.673, 8.234], [8.551, 1.511, 8.994], [0.833, 7.388, 1.251], [1.154, 1.725, 2.44], [2.346, 8.575, 3.819], [8.478, 2.313, 7.485], [6.0, 5.498, 8.546], [0.335, 3.911, 3.492], [8.11, 3.649, 5.873], [7.894, 8.782, 2.892], [7.121, 1.54, 0.896], [1.409, 8.619, 6.345], [1.689, 5.268, 0.5], [1.63, 6.937, 5.97], [0.635, 4.499, 8.024], [1.13, 6.627, 7.624], [7.642, 2.94, 0.058], [0.559, 0.317, 4.737], [2.916, 6.306, 7.494], [8.023, 7.353, 8.729], [1.221, 8.847, 0.34], [4.795, 7.66, 8.982]], "C": [[3.858, 2.128, 7.584], [3.912, 3.838, 3.081], [1.924, 5.326, 8.04], [3.783, 8.075, 5.955], [3.018, 2.157, 8.851], [5.904, 5.982, 7.045], [4.047, 1.341, 2.873], [2.89, 8.981, 6.752], [6.126, 1.552, 6.376], [2.551, 0.732, 0.211], [7.637, 1.376, 6.434], [3.35, 2.585, 2.435], [2.996, 1.379, 6.573], [8.17, 6.305, 4.406], [1.29, 7.988, 4.871], [5.013, 3.477, 0.931], [3.811, 0.842, 4.243], [3.235, 7.016, 1.034], [4.002, 8.584, 4.588], [8.161, 4.2, 2.665], [7.456, 8.736, 4.461], [5.323, 7.899, 2.502], [8.902, 7.745, 2.401], [8.33, 4.541, 7.233], [2.051, 6.337, 1.56], [7.369, 1.133, 2.364], [0.487, 7.642, 8.671], [5.727, 2.551, 5.278], [3.939, 3.434, 6.832], [4.269, 3.044, 5.424], [5.858, 0.983, 0.001], [8.152, 0.626, 7.629], [1.336, 0.679, 3.447], [5.984, 5.269, 3.091], [3.722, 4.134, 4.525], [3.195, 6.614, 5.987], [3.353, 7.273, 8.614], [0.412, 3.599, 5.025], [3.331, 1.841, 5.196], [6.75, 3.638, 5.007], [4.461, 7.567, 1.386], [7.638, 7.43, 5.251], [0.669, 4.174, 0.504], [8.206, 0.901, 5.108], [4.826, 4.797, 0.223], [4.811, 7.603, 3.858], [3.573, 2.949, 0.984]], "H": [[4.412, 5.459, 0.968], [5.727, 1.949, 4.377], [1.116, 4.241, 5.548], [8.205, 5.532, 6.798], [3.054, 0.472, 1.119], [6.577, 1.44, 3.026], [0.822, 2.601, 5.152], [5.095, 1.581, 2.725], [3.988, 4.701, 8.614], [5.609, 7.282, 4.518], [7.479, 6.175, 1.576], [1.993, 1.784, 6.762], [6.223, 6.45, 0.356], [2.425, 2.232, 4.744], [0.637, 2.792, 2.807], [6.198, 5.094, 6.526], [0.672, 6.176, 6.293], [1.431, 4.585, 3.058], [2.716, 7.924, 2.915], [4.769, 8.022, 6.413], [5.598, 5.607, 2.137], [2.277, 2.593, 2.677], [5.096, 0.536, 0.61], [3.461, 4.659, 2.528], [1.096, 3.21, 0.768], [6.414, 9.046, 4.459], [4.672, 4.132, 7.181], [6.282, 7.395, 2.356], [4.874, 6.1, 6.774], [5.888, 2.925, 7.959], [2.625, 4.002, 4.72], [3.861, 0.511, 2.218], [8.043, 1.726, 4.431], [0.585, 2.455, 7.286], [2.976, 3.867, 0.923], [8.499, 5.519, 5.067], [4.175, 6.722, 3.73], [6.251, 4.554, 5.286], [5.667, 7.964, 8.303], [2.971, 3.928, 6.849], [8.129, 1.841, 2.674], [6.249, 8.272, 6.782], [5.383, 5.533, 3.921], [7.595, 7.362, 7.571], [8.502, 7.668, 5.881], [5.733, 0.598, 6.039], [7.424, 8.279, 0.412], [5.609, 8.934, 2.414], [2.618, 5.986, 3.873], [2.127, 2.691, 8.538]]}}, "structure_relaxed_by_dft": {"cubic_cell_side_angstrom": 9.063, "positions_angstrom": {"B": [[8.364, 4.363, 1.077], [6.986, 4.009, 3.489], [0.782, 8.978, 2.134], [0.232, 8.736, 7.502], [5.153, 3.971, 2.361], [3.411, 5.596, 4.885], [0.368, 6.928, 3.698], [7.441, 5.67, 3.037], [0.827, 1.284, 0.859], [1.597, 5.945, 3.043], [6.606, 7.231, 6.438], [5.309, 1.559, 7.685], [7.416, 6.029, 0.531], [7.224, 0.259, 8.788], [7.521, 4.676, 8.656], [5.946, 2.523, 0.263], [2.884, 8.664, 8.24], [8.56, 1.546, 8.955], [0.86, 7.424, 1.29], [1.138, 1.755, 2.441], [2.326, 8.581, 3.812], [8.505, 2.272, 7.417], [5.998, 5.521, 8.608], [0.396, 4.01, 3.503], [8.143, 3.8, 5.893], [7.856, 8.805, 2.9], [7.148, 1.537, 0.895], [1.338, 8.483, 6.344], [1.677, 5.281, 0.494], [1.608, 6.828, 5.95], [0.703, 4.462, 8.025], [1.219, 6.734, 7.673], [7.521, 2.984, 8.927], [0.53, 0.309, 4.723], [3.006, 6.26, 7.488], [8.014, 7.369, 8.825], [1.218, 8.837, 0.475], [4.828, 7.626, 8.985]], "C": [[3.843, 2.058, 7.573], [3.818, 3.82, 3.075], [1.934, 5.35, 8.045], [3.764, 8.062, 5.983], [2.973, 2.138, 8.822], [5.933, 5.989, 7.068], [4.036, 1.32, 2.863], [2.811, 8.95, 6.755], [6.129, 1.569, 6.364], [2.503, 0.739, 0.208], [7.621, 1.382, 6.415], [3.304, 2.554, 2.427], [2.94, 1.356, 6.553], [8.082, 6.353, 4.302], [1.271, 7.951, 4.832], [4.937, 3.443, 0.906], [3.77, 0.799, 4.231], [3.254, 7.012, 1.057], [4.016, 8.56, 4.614], [8.189, 4.218, 2.638], [7.414, 8.775, 4.446], [5.329, 7.893, 2.528], [8.898, 7.797, 2.422], [8.404, 4.658, 7.291], [2.048, 6.313, 1.569], [7.386, 1.173, 2.363], [0.492, 7.688, 8.681], [5.748, 2.559, 5.234], [4.045, 3.375, 6.827], [4.282, 3.007, 5.397], [5.835, 0.97, 0.009], [8.137, 0.62, 7.615], [1.316, 0.699, 3.456], [5.912, 5.149, 3.026], [3.698, 4.117, 4.529], [3.229, 6.599, 5.998], [3.344, 7.272, 8.617], [0.427, 3.633, 5.029], [3.315, 1.818, 5.182], [6.764, 3.706, 5.031], [4.464, 7.593, 1.388], [7.544, 7.445, 5.202], [0.69, 4.117, 0.506], [8.19, 0.904, 5.093], [4.788, 4.765, 0.165], [4.799, 7.563, 3.874], [3.501, 2.919, 0.969]], "H": [[4.252, 5.415, 0.853], [5.789, 1.946, 4.341], [1.217, 4.121, 5.603], [8.387, 5.675, 6.871], [3.048, 0.466, 1.091], [6.624, 1.55, 3.039], [0.689, 2.572, 5.063], [5.083, 1.578, 2.731], [4.024, 4.606, 8.489], [5.587, 7.217, 4.54], [7.481, 6.322, 1.838], [1.955, 1.793, 6.742], [6.105, 6.456, 0.468], [2.416, 2.223, 4.728], [0.6, 2.814, 2.794], [6.381, 5.12, 6.626], [0.913, 5.881, 5.849], [1.475, 4.557, 3.028], [2.753, 7.967, 2.913], [4.731, 8.043, 6.486], [5.576, 5.631, 2.098], [2.251, 2.594, 2.745], [5.079, 0.493, 0.615], [3.304, 4.629, 2.54], [1.133, 3.232, 0.928], [6.37, 0.036, 4.437], [4.886, 3.971, 7.146], [6.295, 7.411, 2.385], [4.911, 5.969, 6.721], [6.426, 2.972, 8.178], [2.611, 3.995, 4.75], [3.87, 0.497, 2.19], [8.053, 1.747, 4.424], [0.582, 2.494, 7.193], [2.923, 3.842, 0.912], [8.304, 5.515, 4.959], [4.131, 6.704, 3.719], [6.191, 4.586, 5.313], [5.68, 7.954, 8.298], [3.135, 3.964, 6.92], [8.202, 1.848, 2.622], [6.283, 8.298, 6.815], [5.343, 5.447, 3.878], [7.522, 7.317, 7.724], [8.404, 7.619, 5.877], [5.728, 0.611, 5.994], [7.444, 8.328, 0.495], [5.611, 8.936, 2.492], [2.647, 5.928, 3.85], [2.107, 2.701, 8.475]]}}, "run_times": ["melt and quenches on learned NEPs in LAMMPS, and an anneal on PET-MAD-S 1.6, 6 runs (133 to 136 atoms): 9,072 to 10,923 s each on 4 vCPUs (AMD EPYC).", "r²SCAN+rVV10 relaxation in VASP, 6 runs (133 to 136 atoms): 399 to 1,210 s each on 16 vCPUs (AMD EPYC, Intel Xeon).", "r²SCAN response to a field in VASP, 4 runs (135 to 136 atoms): 341 to 740 s each on 16 vCPUs (AMD EPYC, Intel Xeon).", "r²SCAN+rVV10 force constants in VASP, 3 runs (135 to 136 atoms): 536 to 1,068 s each on 16 vCPUs (AMD EPYC).", "r²SCAN+rVV10 elastic constants in VASP, 6 runs (133 to 136 atoms): 945 to 3,603 s each on 16 vCPUs (AMD EPYC, Intel Xeon).", "HSE06 levels in VASP, 4 runs (135 to 136 atoms): 53 to 91 s each on 16 vCPUs (AMD EPYC, Intel Xeon).", "r²SCAN optical spectrum in VASP, 4 runs (135 to 136 atoms): 239 to 394 s each on 16 vCPUs (AMD EPYC).", "r²SCAN+rVV10 force constants in VASP, with no result: 679 s on 16 vCPUs (AMD EPYC)."]}